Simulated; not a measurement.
{"formula": "Zr2Pd2Zn", "space_group": "P4/mbm", "property": "plasma frequency and Fermi velocity", "method": {"name": "r²SCAN", "program": "The DFT code and BoltzTraP2 26.3.1", "known_error": "In our tests on 28 metals, its plasma frequencies missed the measured ones by 13% in the median and were mostly too high, most of all in the magnets Fe and FeSn, at 1.7 and 2.6 times the measured."}, "notes": ["BoltzTraP2 interpolated the bands from 285 irreducible k-points. The sums over the Fermi surface are at 300 K, without spin–orbit coupling. The plasma frequency is Drude's, unscreened. All electrons are taken to have one mean free path λ, which isn't calculated. Correlations that make electrons heavier are left out."], "values": {"plasma_frequency_eV": 3.67, "rms_fermi_velocity_1e5_m_per_s": 3.59, "resistivity_times_mean_free_path_1e-16_ohm_m2": 14.5, "lowest_plasma_frequency_eV": 3.16, "highest_plasma_frequency_eV": 4.52, "resistivity_times_mean_free_path_along_best_axis_1e-16_ohm_m2": 11.0, "resistivity_times_mean_free_path_along_worst_axis_1e-16_ohm_m2": 17.3}, "structure": {"cell": {"a": 7.362, "c": 3.397}, "sites": [["Zr", "4g", 0.1739, 0.6739, 0], ["Pd", "4h", 0.37, 0.87, 0.5], ["Zn", "2b", 0, 0, 0.5]], "relaxed_in": "r²SCAN", "starting_structure": "a calculated one from the Alexandria database"}, "ground_state": {"method": "r²SCAN", "program": "dft", "energy_above_hull_meV_per_atom": 61, "magnetic_order": "none"}, "notes_on_the_results": {"notes": ["The plasma frequency is 3.16 eV in the ab plane and 4.52 along c, with a root mean square of 3.67. On their own k-mesh, these sums have 0.73 states per eV and atom at the Fermi level.", "The resistivity times λ is 17.3 × 10⁻¹⁶ Ω m² in the ab plane and 11.0 along c, with a harmonic mean of 14.5."]}, "run_times": {"this_property": ["r²SCAN single point with band energies (10 atoms, 252 k-points, bands at 54 k-points): 18 s on 4 vCPUs (AMD EPYC).", "r²SCAN single point with band energies, 4 runs (10 atoms, 252 k-points): from 7 s (bands at 126 k-points) to 12 s (bands at 320 k-points) on 16 vCPUs (AMD EPYC), summing to 37 s.", "BoltzTraP2, band interpolation and Boltzmann transport, 3 runs (10 atoms, 8 bands): from 3 s (54 irreducible k-points) to 5 s (285 irreducible k-points) on 4 vCPUs (Intel Xeon), summing to 11 s.", "Together these used 12 vCPU-minutes."]}}